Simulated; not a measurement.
{"formula": "LiTaO3", "space_group": "R3c", "property": "an insulator's gap by self-consistent GW, with excitons in the screening", "method": {"name": "QSGW with the vertex, starting from the crystal as relaxed in r²SCAN", "program": "VASP 6.6.1; our DFT code", "as_run": ["QSGW with the vertex, by VASP on top of our DFT code's G₀W₀, on the structure that r²SCAN relaxed in our DFT code, without spin–orbit coupling or phonons. Starting from HSE06, the levels and orbitals are iterated in both G and the screening, first plainly and then with the attraction between electrons and holes in the screening."], "by_quantity": ["band gap, least direct gap: QSGW with the vertex"], "in_general": "Quasiparticle self-consistent GW, with a vertex that adds the attraction between electrons and holes to its screening, and so removes most of plain QSGW's excess. A like method missed measured gaps by 0.3 eV on average over 101 crystals (Großmann and colleagues, 2025). Spin–orbit coupling and phonons, which both narrow gaps, are left out. Our DFT code calculates the first step and VASP the further cycles. Our own scripts extrapolate the first step in plane waves and k-points, add the cycles' change, corrected for their coarse mesh, and interpolate onto denser bands.", "caveats": ["The vertex's step is from 16 k-points, with 24 filled bands and 26 empty ones. The numerical error is about ±0.28 eV, its largest part from the vertex's bands and cycles."]}, "notes": ["QSGW with the vertex, by VASP on top of our DFT code's G₀W₀, on the structure that r²SCAN relaxed in our DFT code, without spin–orbit coupling or phonons. Starting from HSE06, the levels and orbitals are iterated in both G and the screening, first plainly and then with the attraction between electrons and holes in the screening.", "The attraction between electrons and holes makes the electrons screen more strongly, and that is what narrows the gap."], "structure": {"cell": {"a": 5.137, "c": 13.801}, "sites": [["Li", "6a", 0, 0, 0], ["Ta", "6a", 0, 0, 0.2169], ["O", "18b", 0.0472, 0.3437, 0.2857]], "relaxed_in": "r²SCAN", "starting_structure": "a measured one from the Crystallography Open Database"}, "values": {"band_gap_by_QSGW_with_the_vertex_in_eV": 6.62, "least_direct_gap_by_QSGW_with_the_vertex_in_eV": 6.66}, "notes_on_the_results": {"notes": ["Band gap by QSGW with the vertex: 6.62 eV, indirect, from a point near k = (0.01, 0.03, 0.47) to Γ. At their nearest, the two edges' k-points lie 0.22 Å⁻¹ apart. The least direct gap is 6.66 eV, at Γ. Other k-points, in another valley or along a flat band, lie so near an edge in energy that whether the gap is direct is too close to tell. Taken at face value, the conduction band is 0.04 eV higher at the zone-boundary point k = (0, 0.5, 1) than at Γ. Here k is in the reciprocal axes of the conventional cell.", "Between the two edge states HSE06 gives a gap of 5.43 eV, one step of GW from it gives 6.28, QSGW gives 7.09 and QSGW with the vertex gives 6.62.", "Spin–orbit coupling narrows r²SCAN's gap by 0.13 eV, which isn't included."], "on_the_method": {"uncertainty_of_the_calculation": {"band gap": "0.28 eV"}}}, "run_times": {"this_calculation": ["Our DFT code, G₀W₀@HSE06 quasiparticle energies with their ground state, 2 runs (10 atoms, 273 bands, 100 eV screening cutoff): 3.1 min (3×3×3 k-mesh) and 9.4 min (4×4×4 k-mesh) on 4 vCPUs (Intel Xeon).", "Our DFT code, G₀W₀@r²SCAN quasiparticle energies with their ground state, 3 runs (10 atoms, 4 k-points): from 8 s (273 bands, 100 eV screening cutoff) to 60 s (1,049 bands, 260 eV screening cutoff) on 4 vCPUs, summing to 1.8 min.", "Our DFT code, G₀W₀@r²SCAN quasiparticle energies with their ground state (10 atoms, 4 k-points, 1,958 bands, 400 eV screening cutoff): 4.5 min on 16 vCPUs (AMD EPYC).", "Our DFT code, r²SCAN single point with band energies, 2 runs (10 atoms, 108 k-points): 3 s (bands at 3 k-points) and 4 s (bands at 5 k-points) on 4 vCPUs (AMD EPYC).", "Our DFT code, r²SCAN+SOC single point with band energies (10 atoms, 108 k-points, with a search for the band edges over many further k-points): 41 s on 16 vCPUs (AMD EPYC)."]}}